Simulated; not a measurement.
{"formula": "K3TlIn2I6", "space_group": "C2/m", "property": "electric field gradients and quadrupole couplings", "method": {"name": "r²SCAN+rVV10", "program": "our DFT code", "known_error": "In our tests on 74 crystals, 83 quadrupole couplings of various elements lay typically 10% from the measured ones, and within 25% four times in five, though small ones can be far off."}, "notes": ["The gradients are for atoms at rest. Vzz is the tensor's principal value of largest size. A coupling is the size of eQVzz/h, for the isotope's tabulated quadrupole moment Q (Stone, IAEA, INDC(NDS)-0833, 2021). A site's number counts its element's sites in the structure's order.", "Spin–orbit coupling is left out, which can move the gradients at and beside Tl, In and I. In our tests it moved some heavy elements' by next to nothing, and Bi's in Bi₂Se₃ by over half.", "We haven't compared a gradient at Tl with measurement, so the known error doesn't cover it.", "The remaining notes are on the crystal's structure and ground state.", "Without spin–orbit coupling, the gap in r²SCAN+rVV10 of a halide of Tl or Pb is typically about 10% too narrow.", "With spin–orbit coupling a gap in r²SCAN+rVV10 is usually too narrow, so it needn't be nearer the real one than the gap without."], "values": {"sites": {"K1": {"Vzz_1e21_V_per_m2": -0.097, "asymmetry": 0.77, "isotope": "39K", "quadrupole_coupling_size_MHz": 0.142, "highest_NQR_line_MHz": 0.078}, "K2": {"Vzz_1e21_V_per_m2": -0.092, "asymmetry": 0.4, "isotope": "39K", "quadrupole_coupling_size_MHz": 0.134, "highest_NQR_line_MHz": 0.069}, "Tl": {"Vzz_1e21_V_per_m2": -0.194, "asymmetry": 0.17}, "In": {"Vzz_1e21_V_per_m2": -0.056, "asymmetry": 0.2, "isotope": "115In", "quadrupole_coupling_size_MHz": 1.04, "highest_NQR_line_MHz": 0.173}, "I1": {"Vzz_1e21_V_per_m2": 1.22, "asymmetry": 0.05, "Vzz_axis": "at 53° to its shortest bond (to In)", "isotope": "127I", "quadrupole_coupling_size_MHz": 20.3, "highest_NQR_line_MHz": 6.08}, "I2": {"Vzz_1e21_V_per_m2": 1.19, "asymmetry": 0.69, "Vzz_axis": "at 48° to its shortest bond (to In)", "isotope": "127I", "quadrupole_coupling_size_MHz": 19.9, "highest_NQR_line_MHz": 5.53}, "I3": {"Vzz_1e21_V_per_m2": 1.25, "asymmetry": 0.4, "Vzz_axis": "at 66° to its shortest bond (to K)", "isotope": "127I", "quadrupole_coupling_size_MHz": 20.7, "highest_NQR_line_MHz": 6.04}}}, "structure": {"cell": {"a": 21.561, "b": 4.918, "c": 9.903, "beta": 103.86}, "sites": [["K", "2a", 0, 0, 0], ["K", "4i", 0.3335, 0, 0.6668], ["Tl", "2c", 0, 0, 0.5], ["In", "4i", 0.3331, 0, 0.1665], ["I", "4i", 0.1668, 0, 0.0828], ["I", "4i", 0.1671, 0, 0.5839], ["I", "4i", 0.4998, 0, 0.2489]], "relaxed_in": "r²SCAN+rVV10", "starting_structure": "a calculated one from the Alexandria database"}, "ground_state": {"method": "r²SCAN+rVV10", "program": "our DFT code", "energy_above_hull_meV_per_atom": 34, "magnetic_order": "none"}, "repeats": [{"of": "a calculation of field gradients", "report": ["Electric field gradients at I, by VASP in r²SCAN+rVV10, for the crystal at rest. Vzz is the tensor's principal value of largest size, in 10²¹ V/m², and η its asymmetry. C_Q is the size of eQVzz/h, for ¹²⁷I, which has spin 5/2 and Q = −688 mb. Every atom is held where it was in our DFT code's calculation of the field gradients.", "I1: Vzz = +1.19 at 53° to its shortest bond (to In) and η = 0.05, so ¹²⁷I has C_Q = 19.7 MHz and its highest NQR line at 5.92 MHz.", "I2: Vzz = +1.17 at 48° to its shortest bond (to In) and η = 0.72, so ¹²⁷I has C_Q = 19.5 MHz and its highest NQR line at 5.41 MHz.", "I3: Vzz = +1.23 at 67° to its shortest bond (to K) and η = 0.40, so ¹²⁷I has C_Q = 20.4 MHz and its highest NQR line at 5.94 MHz.", "Of these sites I3 counts, since its gradient is the largest.", "Vzz at other sites: K1 −0.09, K2 −0.09, Tl −0.18, In −0.06.", "Spin–orbit coupling is left out, which can move the gradients at and beside Tl, In and I.", "In our tests in r²SCAN, gradients of over 10²¹ V/m² differed between the two codes by 2.5% in the median, and by 14% or more at one site in ten.", "The number of sites follows from the structure, which the repeat holds, so it isn't checked."]}], "notes_on_the_results": {"notes": ["By Löwdin's projections, I1's p orbital along the axis of Vzz holds 1.82 electrons, and the two across it 1.83 each on average; I2's p orbital along the axis of Vzz holds 1.83 electrons, and the two across it 1.83 each on average; I3's p orbital along the axis of Vzz holds 1.83 electrons, and the two across it 1.83 each on average. These counts move charge from anions to cations, so they compare only between sites with like neighbours, and to about 0.03 electron. In our tests an imbalance of under 0.2 electron followed the gradient poorly."]}, "run_times": {"this_property": ["Our DFT code, r²SCAN+rVV10 single point with electric field gradients (12 atoms, 96 k-points): 18 s on 16 vCPUs (Intel Xeon).", "Our DFT code, r²SCAN+rVV10 single point (12 atoms, 96 k-points): 25 s on 16 vCPUs (Intel Xeon).", "Together these used 11 vCPU-minutes."]}}